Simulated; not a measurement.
{"formula": "RuSbTe", "space_group": "P2_1/c", "property": "point defect", "of": {"defect": "Br on Te's site"}, "method": {"name": "DD-RSH-CAM supercell at one k-point, with the atoms held where r²SCAN left them after a search in PBEsol, and corrected for its size", "program": "VASP 6.6.1, with our DFT code for the band gap and the permittivities, and pydefect 0.10.1 for the correction", "known_error": "Seventeen donors' levels were 0.19 eV from measured ones on average, but the six deeper than 0.1 eV were 0.4 off and the worst 1.7."}, "notes": ["Charges from +1 to −1 were calculated, in a supercell of 48 atoms whose images lie 9.8 Å apart. There, at one mean-value k-point, away from Γ, VASP relaxed eleven defect structures with PBEsol, and then, with r²SCAN, the best at each charge that the defect held. A relaxation stops, often at its first step in the second functional, once it is predicted to gain under 4 meV more in the first or 8 meV in the second, and that gain is counted. One that runs out of steps may have up to 50 meV left. The size correction (after Kumagai and Oba) uses a static permittivity of 30 to 31 by axis.", "Only the nearest neighbours are listed, so longer bonds may be left out."], "caution": "Some of these results are doubtful; see the notes after them.", "structure": {"cell": {"a": 6.648, "b": 6.565, "c": 6.712, "beta": 113.97}, "sites": [["Ru", "4e", 0.2233, 0.0003, 0.2062], ["Sb", "4e", 0.3591, 0.1396, 0.618], ["Te", "4e", 0.1538, 0.635, 0.3201]], "relaxed_in": "r²SCAN", "starting_structure": "a calculated one from the Materials Project"}, "values": {"host_band_gap_eV": 0.88}, "ground_state": {"method": "r²SCAN", "program": "our DFT code", "energy_above_hull_meV_per_atom": 18, "magnetic_order": "none"}, "notes_on_the_results": {"notes": ["VASP then ran DD-RSH-CAM on two of the defect's structures and on the perfect cell, with the atoms held. Those are the states that were stable in r²SCAN or might become so, and the hybrid hasn't tested any other charge. The valence-band top is the perfect cell's highest level, moved by r²SCAN's step from its k-point to the true top, and the gap of 0.9 eV is DD-RSH-CAM's by our DFT code. These values leave out spin–orbit coupling, which hardly changes the ground state's gap. DD-RSH-CAM's share of exact exchange falls from 100% at short range to 5% at long range, which is the inverse of the crystal's electronic permittivity, and is half way between at 0.4 Å. Where a band edge is made of d levels whose shell isn't full, DD-RSH-CAM's gap can be far too wide: by 1 to 3 eV in the monoxides from MnO to NiO (Liu et al., 2020, J. Phys.: Condens. Matter 32, 015502). In our tests it is 0.7 eV too wide in TiO₂, whose shell is empty, and in LiCoO₂, whose cobalt has no moment, it is 6.5 eV where HSE06 gives 4.2.", "As the Fermi level rises through the gap, the defect's charge seems to go from +1 to −1. (+1/−1) isn't settled: at a charge of 0, not every starting structure settled in the search for a distortion that traps its electron. Whatever that state's energy, the charges +1 and −1 cross 0.49 eV above the valence-band top and 0.39 eV below the conduction-band bottom, so the donor level is at least that deep. The charge of −1 may not be stable at all, since the state at a charge of 0 may lie lower.", "Counting from the valence-band top, the study from r²SCAN's energies, in HSE06's gap of 1.1 eV, has (+1/−1) unsettled at 0.74 eV. Not all of that study's levels are settled.", "At a charge of +1, it has 3 Ru at 2.52 to 2.61 Å and 1 Sb at 3.08 Å, where Te had 3 Ru at 2.60 Å and 1 Sb at 2.91 Å. At a charge of −1, it has 3 Ru at 2.66 to 2.74 Å and 1 Sb at 3.01 Å, where Te had 3 Ru at 2.60 Å and 1 Sb at 2.91 Å.", "Not every starting structure settled in the search for a distortion that traps an electron at a charge of +1, so a lower state at a charge of 0 may have been missed.", "The remaining notes are on the crystal's structure and ground state.", "The crystal lies 18 meV per atom above another structure of this formula, one from our own calculations in space group P2_1/c too but with its atoms arranged differently.", "Without spin–orbit coupling, a narrow gap in r²SCAN of a compound of Sb, Te, Hg or Tl can be too wide as well as too narrow."]}, "run_times": {"this_property": ["Our DFT code, r²SCAN DFPT permittivity and Born charges with their ground state (12 atoms, 96 k-points, further k-points of its own for the field's response): 2.4 min on 16 vCPUs (AMD EPYC).", "Our DFT code, RPA@r²SCAN dielectric matrix at one q-point with its ground state (12 atoms, 4 k-points, 1,117 empty bands, 150 eV screening cutoff): 46 s on 16 vCPUs (AMD EPYC).", "Our DFT code, DD-RSH-CAM single point, 2 runs (12 atoms, 64 k-points): 4.2 to 4.8 min each on 16 vCPUs (AMD EPYC).", "Our DFT code, DD-RSH-CAM's screened stand-in single point with band energies (12 atoms, 64 k-points, bands at 4 k-points): 4.4 min on 16 vCPUs (Intel Xeon).", "Our DFT code, r²SCAN single point (12 atoms, 32 k-points): 10 s on 4 vCPUs (AMD EPYC).", "Our DFT code, HSE06 single point with band energies (12 atoms, 64 k-points, bands at 4 k-points): 3.8 min on 16 vCPUs (AMD EPYC).", "Our DFT code, HSE06 single point (12 atoms, 64 k-points): 2.6 min on 16 vCPUs (AMD EPYC).", "Our DFT code, r²SCAN single point with band energies (12 atoms, 72 k-points, bands at 4 k-points): 14 s on 4 vCPUs (AMD EPYC).", "Our DFT code, r²SCAN DFPT Γ-point phonons, permittivity and Born charges with their ground state (12 atoms, 96 k-points, further k-points of its own for the field's response): 2.8 min on 16 vCPUs (AMD EPYC).", "pydefect, finite-size charge corrections, 12 runs: 2 to 3 s each on 4 vCPUs, summing to 26 s.", "Its runs, timed or not, include those on the perfect crystal, and the semilocal search for the defect's structures."]}}